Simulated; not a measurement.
{"formula": "Hg2CdZnS4", "space_group": "I-42m", "property": "point defect", "of": {"defect": "Li on Zn's site"}, "method": {"name": "DD-RSH-CAM supercell at one k-point, with the atoms held where r²SCAN left them after a search in PBEsol, and corrected for its size", "program": "VASP 6.6.1, with our DFT code for the band gap and the permittivities, and pydefect 0.10.1 for the correction", "known_error": "Four deep acceptors' levels were 0.4 to 1.2 eV deeper than measured."}, "notes": ["Charges from +1 to −1 were calculated, in a supercell of 48 atoms whose images lie 10.8 Å apart. There, at one mean-value k-point, away from Γ, VASP relaxed ten defect structures with PBEsol, and then, with r²SCAN, the best at each charge that the defect held. A relaxation stops, often at its first step in the second functional, once it is predicted to gain under 4 meV more in the first or 8 meV in the second, and that gain is counted. One that runs out of steps may have up to 50 meV left. The size correction (after Kumagai and Oba) uses a static permittivity of 12.9 to 16.5 by axis.", "This Li has no valence electron left to give once the defect's charge is −1, so at +1 the further holes are on the host's atoms. Only the nearest neighbours are listed, so longer bonds may be left out."], "caution": "The crystal's structure or ground state is in some doubt; see the notes after the results.", "values": {"host_band_gap_eV": 1.73, "stable_charges": [1, -1], "transition_levels": [{"charges": "+1/-1", "above_valence_band_eV": 0.65, "below_conduction_band_eV": 1.08}]}, "structure": {"cell": {"a": 5.783, "c": 11.514}, "sites": [["Hg", "4d", 0, 0.5, 0.25], ["Cd", "2a", 0, 0, 0], ["Zn", "2b", 0, 0, 0.5], ["S", "8i", 0.2349, 0.2349, 0.3835]], "relaxed_in": "r²SCAN", "starting_structure": "a calculated one from the Alexandria database"}, "ground_state": {"method": "r²SCAN", "program": "our DFT code", "energy_above_hull_meV_per_atom": 24, "magnetic_order": "none"}, "repeats": [{"of": "the study of a defect in DD-RSH-CAM", "report": ["Our DFT code repeated one DD-RSH-CAM run for each charge that counts, on the structure that was picked from VASP's runs, with its own PAW files. Counting from the valence-band top, it has (+1/−1) at 0.62 eV (0.65 eV). VASP's values are in brackets. The gap, the step from the supercell's k-point to the true valence-band top and the permittivity weren't repeated. Our DFT code's orbitals weren't examined, so VASP's runs decide which states count."], "run_times": {"this_calculation": ["Our DFT code, DD-RSH-CAM single point, 3 runs (48 atoms, 1 k-point): from 5.0 min (charged cell) to 7.0 min on 16 vCPUs (AMD EPYC), summing to 18 min.", "pydefect, finite-size charge corrections, 2 runs: 2 s each on 4 vCPUs (Intel Xeon).", "Our DFT code, r²SCAN single point with band energies (8 atoms, 5×5×5 k-mesh, bands at 26 k-points): 11 s on 4 vCPUs (AMD EPYC).", "Together these used 4.9 vCPU-hours."]}}], "notes_on_the_results": {"notes": ["VASP then ran DD-RSH-CAM on two of the defect's structures and on the perfect cell, with the atoms held. Those are the states that were stable in r²SCAN or might become so, and the hybrid hasn't tested any other charge. The valence-band top is the perfect cell's highest level, moved by r²SCAN's step from its k-point to the true top, and the gap of 1.7 eV is DD-RSH-CAM's by our DFT code. These values leave out spin–orbit coupling, which hardly changes the ground state's gap. DD-RSH-CAM's share of exact exchange falls from 100% at short range to 14% at long range, which is the inverse of the crystal's electronic permittivity, and is half way between at 0.4 Å.", "As the Fermi level rises through the gap, the defect's charge goes from +1 to −1. (+1/−1) lies 0.65 eV above the valence-band top and 1.08 eV below the conduction-band bottom. It takes more than one electron at once (negative U), and there the charge 0 lies 0.61 eV higher by a hydrogen-like estimate.", "Counting from the valence-band top, the study from r²SCAN's energies, in HSE06's gap of 1.4 eV, has (+1/−1) at 0.31 eV. That puts (+1/−1) 1.06 eV below HSE06's conduction-band bottom.", "At a charge of −1, it has 4 S at 2.39 Å, where Zn had 4 S at 2.34 Å. At a charge of +1, it has 4 S at 2.28 to 2.39 Å, where Zn had 4 S at 2.34 Å, and lies 0.5 Å off the site, and 2 S atoms have moved 0.9 Å off their sites, and two S have formed a bond of 2.10 Å.", "The remaining notes are on the crystal's structure and ground state.", "Without spin–orbit coupling, a narrow gap in r²SCAN of a compound of Sb, Te, Hg or Tl can be too wide as well as too narrow."]}, "run_times": {"this_property": ["Our DFT code, r²SCAN DFPT permittivity and Born charges with their ground state (8 atoms, 200 k-points, further k-points of its own for the field's response): 29 s on 16 vCPUs (AMD EPYC).", "Our DFT code, RPA@r²SCAN dielectric matrix at one q-point with its ground state (8 atoms, 4 k-points, 803 empty bands, 150 eV screening cutoff): 15 s on 16 vCPUs (AMD EPYC).", "Our DFT code, DD-RSH-CAM single point (8 atoms, 75 k-points): 52 s on 16 vCPUs (AMD EPYC).", "Our DFT code, HSE06 single point (8 atoms, 75 k-points): 32 s on 16 vCPUs (AMD EPYC).", "Our DFT code, r²SCAN single point with band energies (8 atoms, 5×5×5 k-mesh, bands at 4 k-points): 8 s on 4 vCPUs (AMD EPYC).", "Our DFT code, r²SCAN DFPT Γ-point phonons, permittivity and Born charges with their ground state (8 atoms, 200 k-points, further k-points of its own for the field's response): 52 s on 16 vCPUs (AMD EPYC).", "pydefect, finite-size charge corrections, 11 runs: 2 to 4 s each on 4 vCPUs (AMD EPYC), summing to 34 s.", "Its runs, timed or not, include those on the perfect crystal, and the semilocal search for the defect's structures."]}}